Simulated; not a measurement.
{"fragment": "Si2H6", "formula": "Si2H6", "covered_by": "CH3*, 6 in the cell, or 3.8 a nm²", "face": "PtSi(011)", "about": "Part of a network of reactions for the thermal atomic layer deposition of PtSi on itself. The slab was cut from the crystal at rev-vdW-DF2's lattice (a = 5.657, b = 3.626, c = 5.967 Å), and is 8.2 Å thick, with its lowest 50% of atoms held and Si outermost. In rev-vdW-DF2 it had the lowest surface energy of 37 endings of 9 low-index faces that aren't polar, each in its smallest cell, at chemical potentials midway between those of the film's equilibria with its two neighbouring solids. In rev-vdW-DF2's tests of this slab with Cl, CO and an adatom, a finer k-mesh than the energies' moved an energy of adsorption by up to 0.02 eV (1.4%), and more held layers by 0.11 eV (9.7%), where the percentages are of those energies' mean size.", "method": "Plane-wave PAW DFT in our DFT code. rev-vdW-DF2 made the structures and vibrations, from starts that learned potentials proposed, and r²SCAN+rVV10, optB88-vdW and RPBE are single points on those structures. optB88-vdW is close kin to rev-vdW-DF2, so their agreement shows little. RPBE has no dispersion, so it binds large fragments too weakly, to the slab and to each other. A star marks what is adsorbed. Energies are electronic, with no zero-point energy unless they say so. PET-MAD ran with D3 dispersion. The slab is Pt48Si48, with its lowest 48 atoms held, in a cell of 1.58 nm² by 25 Å, with a dipole correction. Its k-mesh is 2×2 shifted for structures and 2×2 shifted for energies, which are extrapolated from a Gaussian smearing of 0.2 eV. Each energy had a search for lower electronic states. rev-vdW-DF2's also tested for a magnet, and the other methods have spin only where it found one. In a bond or a structure the slab's atoms are marked (s) and the layer's (l), and z is from the slab's highest atom under the layer alone. Atoms count as bonded within 1.22 times the sum of their covalent radii plus 0.1 Å, and hollows of different stacking aren't told apart. Wavenumbers are with the slab held still, so by the reduced mass the stretch of a bond to one of its atoms is too low, by up to about half where that atom is much the lighter. The layer is held still too, so the stretch of a heavy atom's bond to one of its light atoms can be several times too low. The layer's copies are spectators, and whatever the equation names is added to them. Every structure has that same count, which stay whole on the slab but are arranged anew, and its energy is taken against the layer alone, as its own search arranged it, which needn't be the lowest way. What is added can squeeze the spectators into the rest of a small cell, which can cost more than on a wide face at this coverage. Only a metal atom that is added, bare or in a complex, may bond to spectators, and not if one of its ligands is their like. Any other bond to one counts as another species, and so as another step. Whether such a layer would form, or last at a process's temperature, isn't tested here.", "the_layer_alone_in_rev-vdW-DF2": {"copies_by_their_bonds": {"C to 1 Si": 6}}, "known_errors": ["Against 9 binding energies of H, O and small molecules on Ru, Rh and Ir, derived from measurements, the mean absolute error was 0.33 eV (29% of the mean size) in rev-vdW-DF2, 0.49 (43%) in r²SCAN+rVV10, 0.33 (29%) in optB88-vdW and 0.29 (25%) in RPBE. In rev-vdW-DF2, all of them were too strong. RPBE's error is mostly that of NH₃ and two alkanes, which it binds too weakly or not at all. In rev-vdW-DF2, 7 differences between them of over 0.2 eV (0.61 on average) were 25% off, and 100% had the right sign. So rev-vdW-DF2 missed our pass mark (0.2 eV and 25%, with differences under 50% off and 85% right in sign). Trends between faces are barely tested. No measured case had a halogen, a precursor or a large ligand, or was on Mo or a compound.", "That check is of clean faces. Among spectators only two values were checked, water's binding among O on Ru and CO's barrier to burning among O on Rh (with 0.44 of a layer, against the measured 0.5), and the mean absolute error was 0.18 eV (20% of the mean size) in rev-vdW-DF2, 0.33 (37%) in r²SCAN+rVV10, 0.18 (21%) in optB88-vdW and 0.27 (30%) in RPBE. These are too few for a pass.", "A lower arrangement may exist. A fragment that is no step's reactant has seldom had such a start.", "Of 161 random states and tops on covered faces, a search twice as long from another seed found one lower by over 0.1 eV for 29 (18%), by 1.12 eV at most, and only a higher one for 25. It found one for 1 of the 2 that had none.", "In 14 random cases with no spin in the narrower cells, VASP's r²SCAN+rVV10 gave the saddles' heights over their two ends within 0.008 eV of this program's on average (1.0% of their mean size), and 0.04 eV at worst."], "search": "The learned potential PET-MAD relaxed 56 starts, and then 32 changes to the lowest. The starts brought the free molecule down onto the layer or into a hole in it, or took its poses from the clean face, so a lower form may lie behind a barrier. Another learned potential relaxed the lowest again. DFT relaxed 6 of the proposed structures.", "reaction": "Si2H6(g) → Si2H6*", "its_energy_eV": {"covered": {"rev-vdW-DF2": -0.44, "r²SCAN+rVV10": -0.45, "optB88-vdW": -0.55, "RPBE": 0.25, "range": "0.80 eV, 189% of their mean size (0.11 eV without RPBE)", "signs": "differ, but only by RPBE's"}, "clean": {"rev-vdW-DF2": -0.35, "r²SCAN+rVV10": -0.37, "optB88-vdW": -0.44, "RPBE": 0.22}}, "rise_from_the_clean_face_eV": {"rev-vdW-DF2": -0.09, "r²SCAN+rVV10": -0.09, "optB88-vdW": -0.11, "RPBE": 0.03, "range": "0.14 eV, of values near zero (0.02 eV without RPBE)", "signs": "too near zero to tell"}, "in_rev-vdW-DF2": {"bonded": "it lies clear of the slab", "bonded_on_the_clean_face": "no bond to the slab", "bonds_to_the_slab_Å": "none, and the nearest contact is 3.35 Å", "own_bonds_Å": {"Si1–H2": 1.5, "Si1–H3": 1.49, "Si1–H4": 1.5, "Si1–Si5": 2.35, "Si5–H6": 1.5, "Si5–H7": 1.49, "Si5–H8": 1.5}, "bader_charge_e": -0.04, "bader_charges_e": {"Si1": 1.94, "H2": -0.65, "H3": -0.65, "H4": -0.65, "Si5": 1.93, "H6": -0.65, "H7": -0.65, "H8": -0.65}, "work_function_eV": {"the_layer_alone": 4.23, "with_it": 4.29}, "wavenumbers_cm-1": "31 42 54 64 73 135 180 358 362 415 599 605 795 878 893 905 910 919 2123 2132 2135 2137 2148 2158", "to_the_nearest_spectators_Å": ["H7–H(l) 2.54", "H4–H(l) 2.66", "H3–H(l) 3.08"], "structure_Å": "Si1 0.00 0.00 3.20; H2 0.20 -0.82 4.44; H3 0.13 -0.89 2.01; H4 -1.38 0.57 3.24; Si5 1.57 1.74 3.20; H6 1.32 2.61 4.40; H7 1.47 2.59 1.97; H8 2.96 1.20 3.31; H(l) 1.84 5.10 2.07; H(l) -1.75 3.01 2.26; H(l) -0.84 -3.81 1.99"}, "run_times": ["a search for a fragment's layers with the learned potential PET-MAD (176 atoms): 6,573 s on 16 vCPUs (AMD EPYC).", "anneals by molecular dynamics, and relaxations with a learned potential, and not DFT (120 atoms): 118 s on one shared H100.", "relaxations with a learned potential, and not DFT, 2 runs (120 to 128 atoms): 1 to 3 s each on one shared H100.", "rev-vdW-DF2 relaxation of a slab in our DFT code, 10 runs (120 to 128 atoms): 216 to 653 s each on 16 vCPUs (AMD EPYC, Intel Xeon).", "rev-vdW-DF2 single point on a slab in our DFT code, with a search for lower electronic states, 3 runs (120 to 128 atoms): 105 to 474 s each on 16 vCPUs (AMD EPYC, Intel Xeon).", "a search for a fragment's poses with the learned potential PET-MAD (104 atoms): 205 s on 16 vCPUs (AMD EPYC).", "a search for a fragment's poses among spectators with the learned potential PET-MAD (128 atoms): 637 s on 16 vCPUs (Intel Xeon).", "r²SCAN+rVV10 single point on a slab in our DFT code, with a search for lower electronic states, 2 runs (120 to 128 atoms): 145 to 239 s each on 16 vCPUs (AMD EPYC).", "optB88-vdW single point on a slab in our DFT code, with a search for lower electronic states, 2 runs (120 to 128 atoms): 66 to 70 s each on 16 vCPUs (AMD EPYC).", "RPBE single point on a slab in our DFT code, with a search for lower electronic states, 2 runs (120 to 128 atoms): 45 to 59 s each on 16 vCPUs (AMD EPYC, Intel Xeon).", "rev-vdW-DF2 force constants of an adsorbate by finite differences in our DFT code, 2 runs (128 atoms): 647 to 836 s each on 16 vCPUs (Intel Xeon)."]}